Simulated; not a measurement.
{"formula": "In2VTe4", "space_group": "P-3m1", "property": "infrared spectrum", "method": {"name": "r²SCAN+rVV10, from the harmonic vibrations at Γ and the Born charges, with those charges from Berry phases, and with the electronic permittivity in PBEsol+U (U = 2.4 eV on V)", "program": "dft", "known_error": "In our tests of r²SCAN on 200 measured infrared and Raman lines of 41 crystals, half of the frequencies were within 1.6% and nine in ten within 7%, soft ones worst, but no intensity was compared with a measurement; none of those tests was on a magnet."}, "notes": ["By symmetry, the optical modes are 3A1g + 3Eg, seen in Raman spectra alone; and 3A2u + 3Eu, seen in infrared spectra alone.", "Only a few kinds of bond are examined in naming a mode's motion, so it may also stretch others.", "The lines are at their harmonic, transverse frequencies. Stability away from Γ wasn't calculated. Intensities are areas, averaged over directions and for a mole of the formula as it's written. A relative one has the largest as 100, and is null where symmetry forbids the line. Brackets give the direction of the field that is absorbed. Only the main shares of the kinetic energy are given.", "The values leave out spin–orbit coupling.", "The remaining notes are on the crystal's structure and ground state.", "Without a U, the gap in r²SCAN+rVV10 of a compound with moments on an open d shell can be several times too narrow.", "r²SCAN+rVV10 can choose the wrong magnetic order, or give one to a crystal that really has none."], "caution": "Some of these results are doubtful; see the notes after them.", "structure": {"cell": {"a": 4.322, "c": 14.255}, "sites": [["In", "2d", "1/3", "2/3", 0.2863], ["V", "1a", 0, 0, 0], ["Te", "2d", "1/3", "2/3", 0.0948], ["Te", "2d", "1/3", "2/3", 0.6187]], "relaxed_in": "r²SCAN+rVV10", "starting_structure": "a calculated one, made by putting other elements into a structure from the Materials Project or the Crystallography Open Database and relaxing it with the learned potential PET-OMat"}, "values": {"infrared_active_lines": 6, "strongest_line_cm-1": 142, "its_intensity_km_per_mol": 428, "total_intensity_km_per_mol": 599, "highest_polar_longitudinal_frequency_cm-1": 219, "lines": [{"frequency_cm-1": 25, "symmetry": "Eg", "relative_intensity": null, "raman_active": true, "kinetic_energy": "Te 50%, In 50%"}, {"frequency_cm-1": 29, "symmetry": "Eu (⊥ c)", "relative_intensity": 0, "raman_active": false, "kinetic_energy": "Te 68%, In 20%"}, {"frequency_cm-1": 63, "symmetry": "A1g", "relative_intensity": null, "raman_active": true, "kinetic_energy": "Te 69%, In 31%"}, {"frequency_cm-1": 99, "symmetry": "Eg", "relative_intensity": null, "raman_active": true, "kinetic_energy": "Te 99%"}, {"frequency_cm-1": 111, "symmetry": "A2u (∥ c)", "relative_intensity": 0, "raman_active": false, "kinetic_energy": "Te 89%"}, {"frequency_cm-1": 138, "symmetry": "A1g", "relative_intensity": null, "raman_active": true, "kinetic_energy": "Te 90%"}, {"frequency_cm-1": 142, "symmetry": "Eu (⊥ c)", "relative_intensity": 100, "raman_active": false, "kinetic_energy": "In 51%, Te 49%", "motion": "stretches In–Te"}, {"frequency_cm-1": 142, "symmetry": "Eg", "relative_intensity": null, "raman_active": true, "kinetic_energy": "Te 50%, In 50%", "motion": "stretches In–Te"}, {"frequency_cm-1": 183, "symmetry": "A2u (∥ c)", "relative_intensity": 10, "raman_active": false, "kinetic_energy": "V 69%, In 24%", "motion": "stretches V–Te"}, {"frequency_cm-1": 203, "symmetry": "A2u (∥ c)", "relative_intensity": 12, "raman_active": false, "kinetic_energy": "In 47%, Te 39%", "motion": "stretches In–Te"}, {"frequency_cm-1": 208, "symmetry": "A1g", "relative_intensity": null, "raman_active": true, "kinetic_energy": "In 59%, Te 41%", "motion": "stretches In–Te"}, {"frequency_cm-1": 217, "symmetry": "Eu (⊥ c)", "relative_intensity": 16, "raman_active": false, "kinetic_energy": "V 82%, Te 18%", "motion": "stretches V–Te"}]}, "ground_state": {"method": "r²SCAN+rVV10", "program": "dft", "energy_above_hull_meV_per_atom": 0, "magnetic_order": "antiferromagnetic", "kind_of_order_is_decided_in_this_method": false}, "notes_on_the_results": {"notes": ["HSE06 gave no electronic permittivity. The response to a field didn't converge with the k-points of our usual mesh, and no finer one was run. So PBEsol stood in for HSE06, with a U of 2.4 eV on V. In our tests PBEsol+U's value was 8 to 34% above HSE06's in seven magnets, and 81% in one with a narrow gap, so it doesn't compare well with another crystal's in HSE06.", "The Born charges, as means over directions and each element's atoms, are 2.45 for In, 0.64 for V and −1.38 for Te. A line's dipole needn't follow from the mean Born charges, since their principal values run from −0.50 to 1.21 for V and from −2.42 to −0.62 for Te.", "The remaining notes are on the crystal's structure and ground state.", "The magnetic order is undecided, since the lowest states are too close to rank with confidence.", "The gap depends on the order: in r²SCAN+rVV10 and on the same k-points, another state, with a net moment of 3.0 μB per formula unit, has a gap that is 0.20 eV narrower."]}, "run_times": {"this_property": ["r²SCAN+rVV10 finite-difference Γ-point phonons with their ground state (14 atoms, 98 k-points, spin-polarised): 2.5 min on 16 vCPUs (AMD EPYC).", "r²SCAN+rVV10 single point with Berry-phase polarisation, 8 runs (14 atoms, 162 k-points, spin-polarised): 13 to 47 s each on 16 vCPUs (AMD EPYC), summing to 5.3 min.", "HSE06 single point (14 atoms, 25 k-points, spin-polarised): 37 s on 16 vCPUs (AMD EPYC).", "HSE06 DFPT permittivity and Born charges with their ground state (14 atoms, 25 k-points, spin-polarised): 21 min on 32 vCPUs (AMD EPYC).", "PBEsol+U single point, 2 runs (14 atoms, 27 k-points, spin-polarised): 9 s each on 4 vCPUs.", "PBEsol+U search for the lowest filling of the orbitals, 2 runs (14 atoms, 16 k-points, spin-polarised, light settings): 7 to 9 s each on 4 vCPUs.", "PBEsol+U single point, 3 runs (14 atoms, spin-polarised): from 8 s (25 k-points, light settings) to 23 s (144 k-points) on 4 vCPUs (AMD EPYC), summing to 40 s.", "PBEsol+U single point with band energies (14 atoms, 144 k-points, bands at 46 k-points, spin-polarised): 21 s on 16 vCPUs (AMD EPYC).", "PBEsol+U single point with band energies (14 atoms, 144 k-points, bands at 3 k-points, spin-polarised): 23 s on 4 vCPUs (AMD EPYC).", "PBEsol+U DFPT permittivity and Born charges with their ground state (14 atoms, 144 k-points, further k-points of its own for the field's response, spin-polarised): 2.1 min on 16 vCPUs (AMD EPYC).", "Together these used 14 vCPU-hours."]}}